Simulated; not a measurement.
{"formula": "Cd4P2I3", "space_group": "Pbca", "property": "relaxed structure and ground state", "method": {"name": "B3LYP", "program": "dft", "in_general": "The crystal is relaxed with density functional theory in a plane-wave PAW code, using B3LYP, a hybrid functional that was fitted to molecules, with a fifth of exact exchange, with spin. DFT starts from a learned potential's guess (PET-MAD or PET-OMat) where that lies near the starting structure, and from the starting structure too where the guess goes far. A few collinear magnetic orders are tried wherever a moment survives, and the relaxation keeps the starting symmetry unless such an order lowers it. All this is at 0 K, for perfectly ordered crystals, without zero-point energy, spin–orbit coupling, a Hubbard U or long-range dispersion forces. Here r²SCAN relaxes each crystal first and searches its magnetic orders. B3LYP then relaxes it again on a coarser k-mesh, and its energy is corrected to the usual mesh by the change that r²SCAN shows between the two. In HSE06, where we tested it, that leaves an error of about 2 meV per atom in an insulator, and up to 20 in a metal. Where both functionals give a crystal no moments and a gap of over 0.15 eV, and r²SCAN shows that the coarser mesh displaces its structure, that is corrected in the same way.", "caveats": ["Spin–orbit coupling, which is left out, may narrow this gap. In our tests on 207 iodides, pooled over methods from PBE and r²SCAN to hybrids and G₀W₀, it took 0.2 eV off the gap in the median, and up to 0.5."]}, "structure": {"cell": {"a": 12.992, "b": 13.358, "c": 13.123}, "sites": [["Cd", "8c", 0.0414, 0.2145, 0.0715], ["Cd", "8c", 0.0854, 0.0592, 0.7911], ["Cd", "8c", 0.0935, 0.5155, 0.9321], ["Cd", "8c", 0.2029, 0.591, 0.5736], ["P", "8c", 0.0516, 0.5466, 0.4524], ["P", "8c", 0.0971, 0.1037, 0.599], ["I", "8c", 0.0636, 0.7391, 0.6754], ["I", "8c", 0.1795, 0.0733, 0.2503], ["I", "8c", 0.2454, 0.6751, 0.9322]], "relaxed_in": "B3LYP", "starting_structure": "a measured one from the Crystallography Open Database", "before_relaxation": {"space_group": "Pbca", "cell": {"a": 12.654, "b": 12.89, "c": 12.725}, "sites": [["Cd", "8c", 0.041, 0.2146, 0.0735], ["Cd", "8c", 0.0881, 0.0579, 0.7902], ["Cd", "8c", 0.0947, 0.5178, 0.9304], ["Cd", "8c", 0.2032, 0.5928, 0.5745], ["P", "8c", 0.0531, 0.5476, 0.452], ["P", "8c", 0.0964, 0.102, 0.5982], ["I", "8c", 0.0631, 0.7485, 0.676], ["I", "8c", 0.1828, 0.0748, 0.247], ["I", "8c", 0.2471, 0.6812, 0.9296]]}}, "values": {"volume_Å3_per_atom": 31.63, "density_g_per_cm3": 5.2, "formation_energy_eV_per_atom": -0.458, "band_gap_eV": 2.36, "least_direct_gap_eV": 2.36, "magnetic_order": "none"}, "measured": ["Measured at an unlisted temperature: a = 12.654 Å, b = 12.890 Å and c = 12.725 Å (Rebbah et al., Acta Crystallographica B, 1980; COD 1001135). The relaxed volume is 9.7% larger. In the measured cell, the relaxed fractional coordinates put every atom within 0.13 Å of its measured place."], "notes_on_the_results": {"notes": ["Relaxed Cd₄P₂I₃: space group Pbca, 72 atoms in the primitive cell, 31.63 Å³ per atom, 5.20 g/cm³", "Neighbours: Cd1 has 2 P at 2.56 and 2.57 Å (168° apart) and 4 I at 3.36 to 3.64 Å [1 more I at 4.01 Å]. Cd2 has 2 P at 2.58 and 2.60 Å (159° apart) and 3 I (1 at 3.12, 1 at 3.26 and 1 at 3.57 Å) [1 more I at 3.91 Å]. Cd3 has 2 P at 2.71 and 2.77 Å, 2 I at 2.89 and 2.91 Å and 1 Cd at 3.04 Å [CdP₂I₂, with angles of 92, 107, 113 and 115°]. Cd4 has 2 P at 2.60 and 2.62 Å (147° apart), 3 I (1 at 3.00, 1 at 3.21 and 1 at 3.68 Å) and 1 Cd at 3.53 Å [1 more I at 4.07 Å]. P1 has 1 P at 2.22 Å and 3 Cd (1 at 2.57, 1 at 2.58 and 1 at 2.60 Å). P2 has 5 Cd at 2.56 to 2.77 Å. I1 has 4 Cd (2 at 3.00 to 3.12 and 2 at 3.53 to 3.64 Å, the nearest two 86° apart). I2 has 4 Cd at 2.89 to 3.57 Å. I3 has 4 Cd (1 at 2.91 and 3 at 3.26 to 3.68 Å).", "Formation energy: −0.458 eV per atom, from hcp Cd (space group P6_3/mmc), black P (space group Cmce; measured enthalpies usually start from red P or else from white P, which lies higher) and solid I₂ (space group Cmce).", "Magnetism: no moments.", "r²SCAN had relaxed the crystal to 29.50 Å³ per atom.", "Band gap (B3LYP): 2.36 eV, direct, at Γ. Spin–orbit coupling, which is left out, may narrow this gap. In our tests on 207 iodides, pooled over methods from PBE and r²SCAN to hybrids and G₀W₀, it took 0.2 eV off the gap in the median, and up to 0.5. On this structure r²SCAN's gap is 1.70 eV, and direct."]}, "run_times": {"this_calculation": ["The learned potential PET-MAD, first guess at the structure, which DFT may not use (72 atoms): 16 s on 4 vCPUs (AMD EPYC).", "r²SCAN single point, 4 runs (72 atoms): from 72 s (4 k-points, spin-polarised) to 97 s (3×3×3 k-mesh) on 16 vCPUs, summing to 5.7 min.", "r²SCAN single point, 2 runs (72 atoms, 1 k-point): 41 to 73 s each on 4 vCPUs (Intel Xeon).", "r²SCAN relaxation, 3 runs (72 atoms): from 54 s (1 k-point, 7 steps) to 2.6 min (3×3×3 k-mesh, 8 steps) on 16 vCPUs, summing to 4.7 min.", "B3LYP relaxation (72 atoms, 1 k-point, 8 steps): 2.3 min on 32 vCPUs (AMD EPYC).", "B3LYP single point (72 atoms, 1 k-point): 47 s on 32 vCPUs (Intel Xeon).", "r²SCAN single point with band energies, 2 runs (72 atoms, 4 k-points): 2.0 min (bands at 13 k-points) and 4.2 min (bands at 42 k-points) on 16 vCPUs (Intel Xeon).", "B3LYP single point with band energies (72 atoms, 2 k-points, bands at 1 k-point): 1.8 min on 32 vCPUs (AMD EPYC).", "Together these used 7.2 vCPU-hours."]}}